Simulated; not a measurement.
{"fragment": "MoH2Cp2", "formula": "MoC10H12", "covered_by": "(Cp)*, 3 in the cell, or 1.7 a nm²", "abbreviations": {"Cp": "cyclopentadienyl, C5H5"}, "face": "Mo(110)", "about": "Part of a network of reactions for the thermal atomic layer deposition of Mo on itself. The slab was cut from the crystal at rev-vdW-DF2's lattice (a = 3.149 Å), and is 6.7 Å thick, with its lowest 50% of atoms held. In rev-vdW-DF2's tests of this slab with Cl, CO and an adatom, a finer k-mesh than the energies' moved an energy of adsorption by up to 0.03 eV (1.5%), a wider cell (where the site was the same) by 0.02 eV (0.8%), and more held layers by 0.02 eV (0.9%), where the percentages are of those energies' mean size. ", "method": "Plane-wave PAW DFT in our DFT code. rev-vdW-DF2 made the structures and vibrations, from starts that learned potentials proposed, and r²SCAN+rVV10, optB88-vdW and RPBE are single points on those structures. optB88-vdW is close kin to rev-vdW-DF2, so their agreement shows little. RPBE has no dispersion, so it binds large fragments too weakly, to the slab and to each other. A star marks what is adsorbed. Energies are electronic, with no zero-point energy unless they say so. PET-MAD ran with D3 dispersion. The slab is Mo100, with its lowest 50 atoms held, in a cell of 1.75 nm² by 25 Å, with a dipole correction. Its k-mesh is 2×2 shifted for structures and 3×3 for energies, which are extrapolated from a Gaussian smearing of 0.2 eV. Each energy had a search for lower electronic states. rev-vdW-DF2's also tested for a magnet, and the other methods have spin only where it found one. In a bond or a structure the slab's atoms are marked (s) and the layer's (l), and z is from the slab's highest atom under the layer alone. Atoms count as bonded within 1.22 times the sum of their covalent radii plus 0.1 Å, and hollows of different stacking aren't told apart. Wavenumbers are with the slab held still, so by the reduced mass the stretch of a bond to one of its atoms is too low, by up to about half where that atom is much the lighter. The layer is held still too, so the stretch of a heavy atom's bond to one of its light atoms can be several times too low. The layer's copies are spectators, and whatever the equation names is added to them. Every structure has that same count, which stay whole on the slab but are arranged anew, and its energy is taken against the layer alone, as its own search arranged it, which needn't be the lowest way. What is added can squeeze the spectators into the rest of a small cell, which can cost more than on a wide face at this coverage. Only a metal atom that is added, bare or in a complex, may bond to spectators, and not if one of its ligands is their like. Any other bond to one counts as another species, and so as another step. Whether such a layer would form, or last at a process's temperature, isn't tested here.", "the_layer_alone_in_rev-vdW-DF2": {"copies_by_their_bonds": {"C to 1 Mo; C to 2 Mo (×4)": 3}}, "known_errors": ["Against 9 binding energies of H, O and small molecules on Ru, Rh and Ir, derived from measurements, the mean absolute error was 0.33 eV (29% of the mean size) in rev-vdW-DF2, 0.49 (43%) in r²SCAN+rVV10, 0.33 (29%) in optB88-vdW and 0.29 (25%) in RPBE. In rev-vdW-DF2, all of them were too strong. RPBE's error is mostly that of NH₃ and two alkanes, which it binds too weakly or not at all. In rev-vdW-DF2, 7 differences between them of over 0.2 eV (0.61 on average) were 25% off, and 100% had the right sign. So rev-vdW-DF2 missed our pass mark (0.2 eV and 25%, with differences under 50% off and 85% right in sign). Trends between faces are barely tested. No measured case had a halogen, a precursor or a large ligand, or was on Mo or a compound.", "In all 26 whole reactions that were checked against tabulated enthalpies (of metal halides, carbonyls and RuO₄), all four methods put the way from the gaseous precursor to the film too far uphill, by a mean 1.6 to 1.9 eV a molecule (47% to 57% of the mean size). Their spread doesn't show this error, and how it's shared among the steps is unknown.", "That check is of clean faces. Among spectators only two values were checked, water's binding among O on Ru and CO's barrier to burning among O on Rh (with 0.44 of a layer, against the measured 0.5), and the mean absolute error was 0.18 eV (20% of the mean size) in rev-vdW-DF2, 0.33 (37%) in r²SCAN+rVV10, 0.18 (21%) in optB88-vdW and 0.27 (30%) in RPBE. These are too few for a pass.", "A lower arrangement may exist. A fragment that is no step's reactant has seldom had such a start.", "Of 161 random states and tops on covered faces, a search twice as long from another seed found one lower by over 0.1 eV for 29 (18%), by 1.12 eV at most, and only a higher one for 25. It found one for 1 of the 2 that had none.", "In 14 random cases with no spin in the narrower cells, VASP's r²SCAN+rVV10 gave the saddles' heights over their two ends within 0.008 eV of this program's on average (1.0% of their mean size), and 0.04 eV at worst."], "search": "The learned potential PET-MAD relaxed 56 starts, and then 32 changes to the lowest. The starts brought the free molecule down onto the layer or into a hole in it, or took its poses from the clean face, so a lower form may lie behind a barrier. One more had DFT's state on the clean face, held while the spectators settled. Some were set aside, as it broke up (5 starts). Another learned potential relaxed the lowest again. DFT relaxed 6 of the proposed structures. The given state is from one that was taken from the path of a step.", "reaction": "MoH2Cp2(g) → MoH2Cp2*", "its_energy_eV": {"covered": {"rev-vdW-DF2": -4.15, "r²SCAN+rVV10": -4.6, "optB88-vdW": -4.0, "RPBE": -1.31, "range": "3.29 eV, 94% of their mean size (0.60 eV without RPBE)", "signs": "agree"}, "clean": {"rev-vdW-DF2": -4.62, "r²SCAN+rVV10": -5.03, "optB88-vdW": -4.42, "RPBE": -2.34}}, "rise_from_the_clean_face_eV": {"rev-vdW-DF2": 0.47, "r²SCAN+rVV10": 0.42, "optB88-vdW": 0.42, "RPBE": 1.03, "range": "0.61 eV, 104% of their mean size (0.05 eV without RPBE)", "signs": "agree"}, "entrance": "PET-MAD pressed the molecule through the layer onto the slab and lifted it off in several ways, and DFT relaxed only the highest point of the lowest one or two, with the height of its centre held and springs that keep its bonds from stretching far, which can raise it. A point whose layer then moved by over 0.8 Å is passed over, so the easiest way in may be lower. It lay 4.7 Å from the slab, and at -0.33 eV against the free molecule in rev-vdW-DF2. So no clear barrier over the gas was seen, but the potential may hide one further in.", "in_rev-vdW-DF2": {"bonded": "Mo to 4 Mo; C to 1 Mo (×2); C to 3 Mo (×2); C to 2 Mo; H to 1 Mo (×2)", "bonded_on_the_clean_face": "Mo to 4 Mo; C to 2 Mo (×4); C to 1 Mo; H to 1 Mo (×2)", "bonds_to_the_slab_Å": {"Mo1–Mo(s)": [2.65, 2.81, 2.9, 3.24], "C12–Mo(s)": [2.16], "C14–Mo(s)": [2.41, 2.69, 2.69], "C16–Mo(s)": [2.15], "C18–Mo(s)": [2.51, 2.52, 2.63], "C20–Mo(s)": [2.29, 2.47], "H22–Mo(s)": [1.91], "H23–Mo(s)": [1.95]}, "own_bonds_Å": {"Mo1–C2": 2.35, "Mo1–C4": 2.31, "C2–C4": 1.43, "Mo1–C6": 2.31, "C4–C6": 1.44, "Mo1–C8": 2.35, "C6–C8": 1.43, "Mo1–C10": 2.37, "C2–C10": 1.43, "C8–C10": 1.42, "Mo1–C12": 2.39, "Mo1–H13": 2.09, "C12–C14": 1.5, "C14–C16": 1.46, "C16–C18": 1.48, "C12–C20": 1.5, "C18–C20": 1.52, "Mo1–H22": 1.82, "Mo1–H23": 1.86}, "bader_charge_e": -1.64, "bader_charges_e": {"Mo1": 0.84, "C2": -0.15, "C4": -0.14, "C6": -0.15, "C8": -0.13, "C10": -0.11, "C12": -0.34, "C14": -0.26, "C16": -0.2, "C18": -0.31, "C20": -0.29}, "work_function_eV": {"the_layer_alone": 3.71, "with_it": 3.39}, "wavenumbers_cm-1": "63 76 97 109 131 134 142 200 226 248 281 310 329 351 413 486 537 553 571 575 606 636 676 694 751 755 771 784 788 801 818 827 841 858 869 896 907 954 976 984 990 999 1001 1039 1052 1098 1111 1164 1182 1209 1236 1241 1254 1258 1336 1352 1368 1399 1403 2672 2937 2949 2985 3061 3072 3124 3129 3145 3151", "to_the_nearest_spectators_Å": ["H3–H(l) 1.99", "H3–H(l) 2.00", "H5–H(l) 2.16"], "structure_Å": "Mo1 0.00 0.00 2.12; C2 1.85 -1.14 3.02; H3 2.52 -1.77 2.45; C4 2.02 0.27 3.21; H5 2.83 0.85 2.79; C6 0.97 0.73 4.08; H7 0.85 1.74 4.46; C8 0.17 -0.40 4.42; H9 -0.70 -0.40 5.07; C10 0.71 -1.54 3.77; H11 0.29 -2.55 3.81; C12 -2.18 0.98 2.14; H13 -1.68 0.75 3.12; C14 -3.47 0.24 1.92; H15 -3.54 -0.80 2.30; C16 -4.58 1.18 2.05; H17 -5.47 1.01 2.65; C18 -4.02 2.53 1.82; H19 -4.56 3.36 2.30; C20 -2.51 2.43 1.91; H21 -1.94 3.14 2.52; H22 -1.14 -1.39 1.84; H23 0.25 1.76 1.57; Mo(s) 1.85 -1.49 -0.09; Mo(s) 1.04 1.07 -0.06; Mo(s) -0.81 -1.62 -0.03; Mo(s) -1.73 1.03 0.03; Mo(s) -3.51 -1.53 -0.11; Mo(s) -4.56 0.99 -0.09; Mo(s) -5.44 3.60 -0.11; Mo(s) -2.71 3.50 -0.11; H(l) 1.72 -3.59 2.57; H(l) 4.16 -2.92 2.53; H(l) 2.18 2.91 2.67"}, "doubts": ["Some of these results are doubtful; see the notes after them."], "notes_on_the_results": {"doubts": ["MoH2Cp2* has a ring that lies on the surface, and holds its Mo by only one carbon, so it's well on the way to splitting.", "MoH2Cp2* on the clean face has a ring that lies on the slab, and holds its Mo by only one carbon, so it's well on the way to splitting.", "In rev-vdW-DF2 2 of 5 starts of MoH2Cp2* on the clean face didn't stay as they were. The lowest of those became MoH2(cyclo[CCHCHCHCH])(Cp)* + H*, 0.69 eV below the given state, which may be short-lived.", "On PET-MAD 19 of 64 starts of MoH2Cp2* on the clean face broke up, so it may split as it lands. Its state is only the lowest that stayed whole."]}, "run_times": ["a search for a fragment's layers with the learned potential PET-MAD (190 atoms): 2,971 s on 16 vCPUs (AMD EPYC).", "anneals by molecular dynamics, and relaxations with a learned potential, and not DFT (130 atoms): 124 s on one shared H100.", "relaxations with a learned potential, and not DFT, 2 runs (130 to 153 atoms): 2 to 3 s each on one shared H100.", "rev-vdW-DF2 relaxation of a slab in our DFT code, 10 runs (130 to 153 atoms): 155 to 860 s each on 16 vCPUs (AMD EPYC).", "rev-vdW-DF2 single point on a slab in our DFT code, with a search for lower electronic states, 4 runs (130 to 153 atoms): 88 to 773 s each on 16 vCPUs (AMD EPYC).", "a search for a fragment's poses with the learned potential PET-MAD (123 atoms): 732 s on 16 vCPUs (AMD EPYC).", "a search for a fragment's poses among spectators with the learned potential PET-MAD, 2 runs (153 atoms): 1,624 to 1,707 s each on 16 vCPUs (AMD EPYC).", "a search for spectators' places around a held fragment with the learned potential PET-MAD (153 atoms): 109 s on 16 vCPUs (Intel Xeon).", "r²SCAN+rVV10 single point on a slab in our DFT code, with a search for lower electronic states, 4 runs (130 to 153 atoms): 260 to 836 s each on 16 vCPUs (AMD EPYC, Intel Xeon).", "optB88-vdW single point on a slab in our DFT code, with a search for lower electronic states, 4 runs (130 to 153 atoms): 120 to 243 s each on 16 vCPUs (AMD EPYC).", "RPBE single point on a slab in our DFT code, with a search for lower electronic states, 4 runs (130 to 153 atoms): 71 to 178 s each on 16 vCPUs (AMD EPYC).", "rev-vdW-DF2 force constants of an adsorbate by finite differences in our DFT code, 4 runs (153 atoms): 1,999 to 4,463 s each on 16 vCPUs (AMD EPYC, Intel Xeon).", "rev-vdW-DF2 relaxation with a molecule's height held in our DFT code, with the learned potential PET-MAD choosing the steps, 2 runs (153 atoms): 698 to 750 s each on 16 vCPUs (AMD EPYC).", "a run of our DFT code that needed more memory, 2 runs (130 to 153 atoms): 225 to 249 s each on 16 vCPUs (AMD EPYC).", "rev-vdW-DF2 single point on a slab in our DFT code, with a search for lower electronic states, 2 runs (130 to 153 atoms): 418 to 465 s each on 32 vCPUs (AMD EPYC)."]}